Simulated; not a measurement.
{"formula": "Sr2TaPt7P3", "space_group": "I-4m2", "property": "optical response and colour of a metal", "method": {"name": "r²SCAN", "program": "dft", "known_error": "In our tests on 21 metals, its reflectance near 633 nm missed the measured one by 4 percentage points in the median, but by 19 to 28 in copper, TiN and AuAl₂, and in an earlier test by 38 in VN."}, "notes": ["The spectrum is that of independent particles, without local fields or spin–orbit coupling. The free electrons' damping isn't calculated, but taken as 0.1 eV. The transitions between bands are smeared by 0.1 eV, and their lifetimes, which would smooth peaks and dips, are left out.", "A reflectance is a flat surface's at normal incidence, and the colour is that of its mirror reflection in daylight. They and ε are means over polarisations. The film is free-standing and has that mean ε, and the sunlight is AM1.5G. The sphere is far smaller than the wavelength, and a value for a range is a mean over photon energy. The dip is the lowest clear local minimum from 390 to 750 nm, and its place is only rough.", "The lowest plasmon is taken as the first energy at which ε₁ rises through zero with an ε₂ under 2, or under 5 if that zero is sharp. The strongest peak of energy loss can lie far higher. Over 8 eV ε₁ often grazes zero, so the plasmon can be many eV wide, and another zero could have counted. Its energy hasn't been tested against measurement."], "values": {"unscreened_plasma_energy_of_free_electrons_eV": 2.69, "least_unscreened_plasma_energy_over_polarisations_eV": 1.94, "polarisation_of_plasmon_and_onset": "across c", "lowest_plasmon_eV": 14.71, "interband_onset_eV": null, "reflectance_percent": {"450 nm": 47, "550 nm": 47, "633 nm": 49, "650 nm": 50}, "permittivity_at_633_nm": {"ε1": 3.6, "ε2": 19}, "dip_in_reflectance": {"wavelength_nm": 490, "reflectance_percent": 43}, "interband_ε2": {"0.5 eV": 40, "0.75 eV": 28, "1 eV": 26, "1.25 eV": 20, "1.5 eV": 23, "2 eV": 18, "3 eV": 14, "5 eV": 7.5}, "colour_CIELAB": {"L*": 74, "a*": 3, "b*": 1, "C*": 3}, "sunlight_absorbed_by_an_opaque_piece_percent": 49, "daylight_through_a_10_nm_film_percent": 27, "width_of_hyperbolic_range_eV": 0.0, "absorption_of_a_small_sphere_in_water_um2_per_um3": {"400 to 700 nm": 14, "700 to 1350 nm": 5.2}, "mean_interband_ε2_from_800_to_2500_nm": 25}, "structure": {"cell": {"a": 4.119, "c": 27.203}, "sites": [["Sr", "4e", 0, 0, 0.1662], ["Ta", "2a", 0, 0, 0], ["Pt", "2b", 0, 0, 0.5], ["Pt", "4e", 0, 0, 0.2923], ["Pt", "4f", 0, 0.5, 0.0686], ["Pt", "4f", 0, 0.5, 0.5691], ["P", "2c", 0, 0.5, 0.25], ["P", "4e", 0, 0, 0.3796]], "relaxed_in": "r²SCAN", "starting_structure": "a calculated one, made by putting other elements into a structure from the Materials Project or the Crystallography Open Database and relaxing it with the learned potential PET-OMat"}, "ground_state": {"method": "r²SCAN", "program": "dft", "energy_above_hull_meV_per_atom": 31, "magnetic_order": "none"}, "notes_on_the_results": {"notes": ["The free electrons' plasma energy is 2.69 eV (3.0 across c and 1.9 along c). The plasmon is given for light polarised across c, where the crystal conducts best. That polarisation's ε₁ first rises through zero at 0.72 eV, but with an ε₂ of 25 that is too damped to count as a plasmon. The lowest zero that is sharp, or has little loss, is the plasmon at 14.71 eV.", "For light polarised across c, the ε₂ of the transitions between bands is already over 1 at 0.3 eV, the lowest energy that is looked at, so no onset is given. A clear window, in which it stays under 1 just above the plasmon, is looked for only where the plasmon lies under 5 eV.", "At 633 nm, depending on the polarisation, it reflects 48% across c and 53% along c, a contrast of 6 points by the unrounded values.", "The absorption of a small sphere of it in water has no strong, clear peak between 0.5 and 5 eV, but rises to 62 μm² per μm³ by 5 eV. The sphere's plasmon needs ε₁ near −3.5 and a small ε₂.", "From 6.78 eV to 7.71 eV, ε₁ is negative for one polarisation and positive for another, and that is the widest of several such stretches. But to count as hyperbolic it has to be larger in size than ε₂ in both, and no such range is 0.05 eV wide. Within that stretch it comes nearest at 7.04 eV, where ε is 0.82 + 5.5i across c and −0.66 + 5.9i along c."]}, "run_times": {"this_property": ["r²SCAN single point with independent-particle optics (13 atoms, 256 k-points, 128-point k-mesh for the optics, 207 bands, k·p interpolation between the k-points): 2.5 min on 4 vCPUs (AMD EPYC)."]}}